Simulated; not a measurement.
{"formula": "K3LaSm2S6", "space_group": "C2/m", "property": "band gap", "method": {"name": "HSE06, without phonons or spin–orbit coupling", "program": "our DFT code", "known_error": "In our tests on six semiconductors with 4f electrons in the core, HSE06's gap was narrower than the measured one, mostly an edge of absorption, by 0.35 eV on average and by up to 0.6."}, "notes": ["HSE06's band edges were sought on its k-mesh, at points where the ground state's bands lie at or near their edges, and where its own levels pointed to a narrower gap. So a place that symmetry doesn't fix is usually taken from those bands, and is only rough.", "Real 4f levels can lie within the gap, and absorb light below it.", "Coordinates of k are in the reciprocal axes of the conventional cell.", "The remaining notes are on the crystal's structure and ground state.", "Sm is calculated as trivalent, with its 4f electrons held in the core, so their moment and levels are left out. Its PAW file is pslibrary's, regenerated with an added f projector that was set by agreement with VASP.", "Sm's empty 4f level may really lie below the conduction band, and narrow the gap."], "structure": {"cell": {"a": 7.212, "b": 12.493, "c": 7.66, "beta": 108.3}, "sites": [["K", "2a", 0, 0, 0], ["K", "4g", 0, 0.3341, 0], ["La", "2d", 0, 0.5, 0.5], ["Sm", "4h", 0, 0.1668, 0.5], ["S", "4i", 0.2291, 0, 0.7095], ["S", "8j", 0.2402, 0.3297, 0.7095]], "relaxed_in": "r²SCAN+rVV10", "starting_structure": "a calculated one from the Alexandria database"}, "values": {"band_gap_eV": 3.27, "gap_type": "indirect", "valence_top_at": "Γ", "conduction_bottom_at": "zone-boundary point k = (0, 1, 0)", "least_direct_gap_eV": 3.55, "least_direct_gap_at": "near k = (0, 0.95, 0)"}, "ground_state": {"method": "r²SCAN+rVV10", "program": "our DFT code", "energy_above_hull_meV_per_atom": 2, "band_gap_eV": 2.69, "magnetic_order_without_4f_moments": "none"}, "run_times": {"this_property": ["Our DFT code, HSE06 single point with band energies (12 atoms, 30 k-points, bands at 5 k-points): 2.0 min on 16 vCPUs (Intel Xeon)."]}}